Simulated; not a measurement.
{"formula": "Y6IrIn2", "space_group": "Amm2", "property": "orbital make-up of the electronic states", "method": {"name": "r²SCAN, with Löwdin's projections of the states", "program": "our DFT code", "known_error": "In our tests on 61 crystals, our DFT code and VASP agreed within 0.05 eV on a centre and 1 point on a share nine times in ten, but another choice of orbitals often changes a share by 10 to 60% of itself, and typically moves a centre by 0.1 eV, or by 0.3 for an early metal's d and 0.7 for a metal's p."}, "notes": ["Our DFT code projects the states on free atoms' orbitals, made orthogonal by Löwdin's method, and our own script averages over energy, so counts and shares are approximate.", "A shell's centre is the mean energy of the middle 80% of its filled states, over all its element's atoms, and its marks are the means around their 10% and 90% points. Its count includes its share of the bonds, so a formally empty shell has one too.", "Energies are from the Fermi level, and states are counted down to −12 eV, or −17 for Y 4d, In 5s and In 5p. A shell may have gaps between its marks, so its centre is a mean and needn't be a level. Weight in a distant band can pull a mark far out, and the centre too.", "Densities of states are of both spins, and are converged to about 5%, except beside narrow peaks and in dips. Those at the Fermi level are averaged over about 0.1 eV, so beside a steep edge they take in its tail.", "The rest of the states lies in shells that aren't named, such as most elements' outer s, or in no orbital, as between the atoms. Most metals' empty p shells aren't projected on, so their neighbours' counts and shares take in part of that weight.", "The d shell of Y is wide enough to take in part of the neighbours' states, so its weight in the filled states and at the Fermi level can be too high.", "These states are calculated without spin–orbit coupling, which would split In 5p and Ir 5d.", "The remaining notes are on the crystal's structure and ground state.", "r²SCAN can give a metal moments that are too large, or that the real one lacks, and can choose the wrong order."], "values": {"filled_shells": {"Y 4d": {"electrons_per_atom": 2.0, "centre_eV": -1.51, "lower_mark_eV": -3.9, "upper_mark_eV": -0.2}, "Ir 5d": {"electrons_per_atom": 8.1, "centre_eV": -2.67, "lower_mark_eV": -3.2, "upper_mark_eV": -1.8}, "In 5s": {"electrons_per_atom": 1.2, "centre_eV": -5.51, "lower_mark_eV": -6.4, "upper_mark_eV": -3.3}, "In 5p": {"electrons_per_atom": 2.6, "centre_eV": -1.51, "lower_mark_eV": -3.4, "upper_mark_eV": -0.4}}, "states_at_the_fermi_level_per_eV_per_atom": 0.86, "mean_states_per_eV_per_atom_in_ranges_from_the_fermi_level": {"−1.5 to 0 eV": 0.82, "−0.3 to 0 eV": 0.99, "0 to 0.3 eV": 0.71, "0 to 1.5 eV": 0.89}, "shares_at_the_fermi_level_percent": {"Y 4d": 67, "In 5p": 15, "Ir 5d": 4, "In 5s": 1, "the rest": 13}, "states_at_the_fermi_level_per_eV_per_atom_of_its_element": {"Y 4d": 0.87, "Ir 5d": 0.3, "In 5s": 0.034, "In 5p": 0.58}}, "structure": {"cell": {"a": 3.886, "b": 15.171, "c": 8.57}, "sites": [["Y", "2a", 0, 0, 0], ["Y", "2b", 0.5, 0, 0.3749], ["Y", "4d", 0, 0.1999, 0.4085], ["Y", "4e", 0.5, 0.1227, 0.7274], ["Ir", "2a", 0, 0, 0.6278], ["In", "4e", 0.5, 0.165, 0.108]], "relaxed_in": "r²SCAN", "starting_structure": "a calculated one from the Alexandria database"}, "ground_state": {"method": "r²SCAN", "program": "our DFT code", "energy_above_hull_meV_per_atom": 44, "magnetic_order": "ferromagnetic"}, "notes_on_the_results": {"notes": ["Within 1.5 eV of the Fermi level the density of states, per eV and atom and averaged over about 0.1 eV, is highest (1.16) at −0.70 eV. Within 1.5 eV of the Fermi level it is lowest (0.43) at −1.45 eV."]}, "run_times": {"this_property": ["Our DFT code, r²SCAN single point with density of states (9 atoms, 225 k-points, 1,377-point k-mesh for the density of states, spin-polarised): 4.1 min on 16 vCPUs (AMD EPYC)."]}}